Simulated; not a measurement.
{"formula": "CsSnI3", "space_group": "Pnma", "property": "relaxed structure and formation energy", "method": {"name": "r²SCAN+rVV10", "program": "our DFT code", "known_error": "On compounds with a large volume per atom in our tests, it missed measured formation enthalpies by 0.06 eV per atom and volumes by 1.7% on average. Its competing phases and elements may have used any of our builds. Put on one zero, their energies agreed within 0.13 meV per atom in nine of ten, but about one magnetic run in fifty ended in another state."}, "notes": ["The values with spin–orbit coupling rest on a further run, with no atom moved. All the others leave it out. In our tests on six compounds, our DFT code and VASP differed by 0.01 eV per atom on average in the coupling's effect on the formation energy.", "The hull is built from a list of measured and predicted phases of these elements, in the same method. Most of those were relaxed by a learned potential and then loosely by DFT, which in a few left the potential's cell as it was.", "A label such as I1 counts that element's sites, in the structure's order.", "The formation energy is relative to bcc Cs, grey Sn and solid I₂.", "With spin–orbit coupling a gap in r²SCAN+rVV10 is usually too narrow, so it needn't be nearer the real one than the gap without."], "caution": "Some of these results are doubtful; see the notes after them.", "values": {"formation_energy_eV_per_atom": -1.055, "energy_above_hull_meV_per_atom": 15, "cohesive_energy_eV_per_atom": 2.78, "band_gap_eV": 0.81, "gap_is_direct": true, "least_direct_gap_eV": 0.81, "density_g_per_cm3": 4.61, "volume_Å3_per_atom": 45.54, "magnetic_order": "none", "formation_energy_with_spin_orbit_eV_per_atom": -1.038, "band_gap_with_spin_orbit_eV": 0.49, "least_direct_gap_with_spin_orbit_eV": 0.49, "dimensions_of_bonding": 3, "is_polar": false, "nearest_neighbours_Å": {"Sn–I": 3.13, "Cs–I": 3.86}, "neighbours": {"Cs": "9 I at 3.86 to 4.53 Å [1 more I at 5.06 Å]", "Sn": "6 I (4 at 3.13 and 2 at 3.14 Å) [SnI₆ octahedron]", "I1": "2 Sn at 3.13 Å (161° apart) and 3 Cs (1 at 3.88, 1 at 3.93 and 1 at 4.53 Å)", "I2": "2 Sn at 3.13 and 3.14 Å (152° apart) and 3 Cs (1 at 3.86, 1 at 4.09 and 1 at 4.11 Å)"}, "lowest_mixture_of_other_formulas": [{"formula": "CsSn2I5", "space_group": "I4/mcm", "share_of_atoms": 0.686, "formation_energy_eV_per_atom": -0.859, "structure_is_by_analogy": true}, {"formula": "Cs4SnI6", "space_group": "R-3c", "share_of_atoms": 0.314, "formation_energy_eV_per_atom": -1.464, "structure_is_from": "OQMD"}], "energy_above_that_mixture_meV_per_atom": -6}, "measured": ["The measured hole mobility is 585 cm²/(V s), by the Hall effect and resistivity, on a polycrystal (quoted by Huang et al., arXiv:2008.08959, 2020).", "The measured ionisation energy is 5.69 eV, the edge found by fitting a calculated density of states, by ultraviolet photoemission, on a film (Tao et al., arXiv:1902.06646, 2019).", "Measured: volume 43.59 Å³/atom (300 K, diffraction)."], "structure": {"cell": {"a": 8.816, "b": 12.326, "c": 8.381}, "sites": [["Cs", "4c", 0.07, 0.25, 0.526], ["Sn", "4a", 0, 0, 0], ["I", "4c", 0.0018, 0.25, 0.0623], ["I", "8d", 0.1992, 0.5311, 0.3055]], "relaxed_in": "r²SCAN+rVV10", "before_relaxation": {"source": "a calculated one from the Materials Project", "space_group": "Pnma", "cell": {"a": 8.678, "b": 12.624, "c": 8.73}, "sites": [["Cs", "4c", 0.005, 0.25, 0.4906], ["Sn", "4a", 0, 0, 0], ["I", "4c", 0.0004, 0.25, 0.0198], ["I", "8d", 0.2024, 0.5083, 0.2972]]}}, "notes_on_the_results": {"notes": ["DFT reaches this structure both by itself and after a learned potential has taken the relaxation's first steps. No distortion of lower symmetry was looked for, except any that an order of spins or orbitals brings, so the crystal may be unstable against one.", "The crystal's relaxation moved far from the starting structure.", "Through its 6 I, Sn shares corners with 6 Sn (Sn–I–Sn 152 to 161°). That count leaves out Cs.", "The crystal lies 15 meV per atom above another structure of this formula, a measured one (COD 4117956) in space group Pnma too but with its atoms arranged differently. That structure has a formation energy of −1.071 eV per atom and 43.3 Å³ per atom, and is listed with 20 atoms in its primitive cell. On its own mesh of k-points, that structure's gap is 2.4 eV in r²SCAN+rVV10.", "No moments survive from a start with parallel spins.", "The band gap is direct, at Γ.", "Its band edges weren't searched for again with spin–orbit coupling, so its gap with that may be too wide.", "At its size, the gap in r²SCAN+rVV10 is typically 20 to 40% too narrow, by our tests, and can be under half the real one."]}, "run_times": {"relaxation_and_ground_state": ["Our DFT code, r²SCAN+rVV10 single point, 2 runs (20 atoms, 18 k-points, spin-polarised): 14 to 25 s each on 16 vCPUs.", "Our DFT code, r²SCAN+rVV10 single point (20 atoms, 18 k-points): 16 s on 4 vCPUs (AMD EPYC).", "Our DFT code, r²SCAN+rVV10 relaxation, 3 runs (20 atoms): from 12 s (54 k-points, 2 steps) to 36 s (24 k-points, 6 steps) on 16 vCPUs, summing to 65 s.", "Our DFT code, r²SCAN+rVV10 single point with band energies, 5 runs (20 atoms, 24 k-points): from 13 s to 22 s (both of those: bands at 10 k-points) on 16 vCPUs (AMD EPYC), summing to 88 s.", "Our DFT code, r²SCAN+rVV10+SOC single point with band energies (20 atoms, 18 k-points, bands at 11 k-points): 39 s on 16 vCPUs (AMD EPYC).", "Together these used 63 vCPU-minutes."]}}